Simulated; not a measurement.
{"property": "capture of carriers at a defect's level", "host": "silicon", "formula": "Si", "space_group": "Fd-3m", "defect": "an interstitial Re", "symbol": "Re_i", "level": "(0/-1)", "series": ["Capture at the levels of Re_i in silicon", "Capture at the (0/-1) level of Re_i in silicon, alone and with a neighbouring defect", "Capture at the (0/-1) level of interstitials in silicon", "Capture at the (0/-1) level of interstitial Re, in several hosts"], "method": "Every value is calculated by DFT, and not measured, in our plane-wave PAW DFT code. Each is under its method's name: the screened hybrid HSE06; DD-r²SCAN, which is r²SCAN with a share of 1/ε∞ = 0.089 of unscreened exact exchange; the middle-range hybrid HISS; or plain r²SCAN, whose gap is too narrow. The cell has 216 sites, on r²SCAN's lattice, with a shifted 2×2×2 k-mesh and smooth cutoffs centred on 330 eV (HSE06 and HISS) and 420 eV (DD-r²SCAN and r²SCAN). Each charge's start came from a search of many sites, shapes and spins in r²SCAN and HSE06. HSE06 relaxed those starts. To find two states that a downhill path joins, one charge's structure is then given the other charge and relaxed. Each method relaxed both states at those spins, and followed each along the line through the minima, with closed shells kept unpolarised. Lower electronic states were searched for at both minima's structures, and not at the other points. The points take a looser SCF tolerance than the default, which moved a test's energy by under 0.2 meV. Where the carrier leaves its orbital on the defect, the difference of the two curves is extended as a straight line. Levels have Kumagai and Oba's correction (Phys. Rev. B 89, 195205), and count from that method's own band edges. Cross-sections follow Alkauskas, Yan and Van de Walle (Phys. Rev. B 90, 075202), on each method's anharmonic curves. All take HSE06's electron–phonon coupling with the bands within 26 meV of the edge, uncorrected for the cell's charge, and a point charge's Sommerfeld factor at HSE06's harmonic mean mass. That analysis is by our own code. There is no spin–orbit coupling, dispersion term, vibrational entropy or narrowing of the gap by vibrations.", "lab_check": {"result": "This kind missed most of the marks that were set before it was compared with measurements. Only its levels passed. The figures are HSE06's, mostly for Si, Ge and GaN, and no gate oxide or silicon nitride was checked.", "levels": "Passed in HSE06 and DD-r²SCAN, and missed in the other two. 55 of 57 were found, and missed by 0.13 eV on average (10% of the gap), and by up to 0.67. DD-r²SCAN's missed by 0.13, HISS's by 0.18 and r²SCAN's by 0.28. Differences within a host missed by 0.14 eV, which is 90% of their mean size, though those over 0.2 eV had the right sign in 93% of pairs. The only three in oxides (Ga₂O₃ and ZnO) were all about 0.4 eV too shallow (34 to 71% of their depth). HSE06's gaps of GaN and AlN are 8% too narrow, and the other hybrids' 5 to 16% too wide. Oxides' gaps may be further off.", "relaxation_energies": "Missed. 20 were too large by 0.17 eV on average (53% of the measured mean), as an offset and not a factor, and the other hybrids' were larger still. In GaN about 0.07 eV of that comes from how the measured ones are defined. Changes within a host were good to 28%, and those over 0.1 eV had the right sign in 96% of pairs. Ten phonon energies were 37% too low, largely as they leave out the ions beyond the cell.", "light": "Missed. All 16 energies were too low, by 0.45 eV on average (17%; DD-r²SCAN's missed by 12% and HISS's by 11%) and by up to 1.3 in ZnO, though changes over 0.2 eV within a host all had the right sign. Ten widths in GaN were within 11% on average, but their order was unreliable.", "cross_sections": "Missed badly. 30 of 44 got a value. The 16 that release under three times their relaxation energy were off by a median factor of 10, and by up to 10⁵. The other 14 were off by a median factor of about 6,000, and by up to 10¹⁰ or more, nearly all too low, as were all 7 at attractive centres.", "barriers": "Missed. The cross-sections' own had a value for only 11, which missed by 0.02 eV on average, or as much as their size. Of the 16 classical barriers on the curves, 8 were under 0.1 eV, and the rest were 0.12 to 2.3 eV. So a high barrier or a small cross-section here doesn't show that the real capture is slow."}, "known_error": "A random sample, of 69 levels of 25 defects, was repeated in HSE06 in a cell about twice as large, at one k-point. In gaps over 2 eV the levels moved by 0.3% of the gap on average, the relaxation energies by 1.5% of their mean and the barriers by 5% of theirs. In narrower gaps those were 1.3%, 7% and 27%, the last mostly in a few cases. Cross-sections typically moved under twofold, but at worst by over 10⁵ (in Ge). By the later, fuller set of those repeats, about one in nine distances between the minima, and one in seven Huang–Rhys factors, moved by 10% or more. Searching 26 crossings in all coordinates changed their barriers by about 20% of their mean, and lowered 5 by over 0.1 eV. In a small cell, VASP's HSE06 repeated 172 sums of the two relaxation energies to 0.3% of their mean in the wider gaps, and to 0.5% in the narrower. In one more it ended in another electronic state, and was 55% higher. A barrier that rests on an extended curve is rough. Searching 47 defects again, with three times the random moves, found a state that was over 0.1 eV lower at 5 of their 154 stable charges (3%), all in oxides.", "definitions": "Q is the mass-weighted distance along the straight line from the higher charge's minimum (x = 0) to the lower's (x = 1). A charge's relaxation energy is its energy at the other's structure above its own minimum. Its phonon energy is from the cell's curvature along Q about that minimum, and its Huang–Rhys factor counts the phonons in its relaxation. A barrier on the curves is the least classical energy at which the two states meet, with the carrier at its band's edge. Tunnelling or a crossing off the line can make a real activation energy far lower, and a repulsive centre's field adds to it. Marcus's is (released − λ)²/4λ, for the mean relaxation energy λ, where the two are within twofold. A capture is inverted if it releases more than the final charge's relaxation energy. Light's energies are vertical ones, between the level and that band's edge. They're given where they lie in the gap and both charges keep the carrier on the defect, and don't show that it glows. A width is at half height, for a Gaussian. It takes one vibration along the line for all those in the cell, and so is narrower than they would give wherever soft and stiff ones both take part. A cross-section is for direct capture by many phonons alone, into one final structure, and is the coefficient over √(3kT/m), with the density-of-states mass. It leaves out capture through excited or hydrogen-like states, other vibrations, Auger capture and light, so a real one can be far larger. The carrier is taken to be in its band, though many oxides trap holes by themselves. A host's atom between the sites, with an empty site beside it, has sometimes just swung aside by about 1 Å, with its bonds whole. A small v is a vacancy.", "notes_with_values_in_HSE06_unless_they_name_another_method": ["Some of these results are doubtful; see the notes after them."], "band_gap_eV": {"HSE06": 1.14, "DD-r²SCAN": 1.15, "HISS": 1.42, "r²SCAN": 0.77}, "level_above_valence_band_eV": {"HSE06": 1.08, "DD-r²SCAN": 1.01, "HISS": 1.36, "r²SCAN": 0.76}, "distance_between_the_minima_u½Å": {"HSE06": 0.46, "DD-r²SCAN": 0.45, "HISS": 0.45, "r²SCAN": 0.44}, "longest_move_of_an_atom_Å": {"HSE06": 0.02, "DD-r²SCAN": 0.02, "HISS": 0.02, "r²SCAN": 0.02}, "states": [{"charge": 0, "net_spin_μB": 1, "structure_in_HSE06": "One Re lies between the sites, with 10 Si at 2.45 to 2.73 Å.", "relaxation_energy_eV": {"HSE06": 0.02, "DD-r²SCAN": 0.02, "HISS": 0.02, "r²SCAN": 0.02}, "phonon_energy_meV": {"HSE06": 30, "DD-r²SCAN": 30, "HISS": 32, "r²SCAN": 29}, "Huang_Rhys_factor": {"HSE06": 0.77, "DD-r²SCAN": 0.75, "HISS": 0.79, "r²SCAN": 0.68}}, {"charge": -1, "net_spin_μB": 2, "structure_in_HSE06": "One Re lies between the sites, with 10 Si at 2.46 to 2.70 Å.", "relaxation_energy_eV": {"HSE06": 0.02, "DD-r²SCAN": 0.02, "HISS": 0.02, "r²SCAN": 0.02}, "phonon_energy_meV": {"HSE06": 30, "DD-r²SCAN": 30, "HISS": 31, "r²SCAN": 29}, "Huang_Rhys_factor": {"HSE06": 0.75, "DD-r²SCAN": 0.73, "HISS": 0.77, "r²SCAN": 0.66}}], "electron_capture": {"reaction": "Re_i(0) + e⁻ → Re_i(-1)", "centre": "neutral", "energy_released_eV": {"HSE06": 0.06, "DD-r²SCAN": 0.14, "HISS": 0.06, "r²SCAN": 0.01}, "barrier_on_the_curves_eV": {"HSE06": 0.01, "DD-r²SCAN": 0.19, "HISS": 0.01, "r²SCAN": 0.0}, "Marcus's_barrier_eV": {"HSE06": 0.01, "DD-r²SCAN": 0.16, "HISS": 0.01, "r²SCAN": 0.0}, "emitted_light_eV": {"DD-r²SCAN": 0.12}, "its_width_at_0_K_eV": {"DD-r²SCAN": 0.06}, "absorbed_light_that_frees_the_carrier_eV": {"HSE06": 0.08, "DD-r²SCAN": 0.16, "HISS": 0.08}, "direct_multiphonon_cross_section_at_300_K_cm²": {"HSE06": 6.3e-16, "DD-r²SCAN": 7.7e-17, "HISS": 5.6e-16, "r²SCAN": 3.3e-16}, "its_range_among_the_hybrids_in_decades": 0.9, "in_HSE06": {"coupling_eV_per_u½Å": 0.0092, "coupling_taken_at": "Re_i(-1)", "Sommerfeld_factor_at_300_K": 1.0, "coefficient_at_300_K_cm³_per_s": 1.3e-08, "cross_section_cm²": {"150 K": 7.9e-16, "450 K": 5.4e-16}, "its_activation_energy_near_300_K_eV": -0.01}}, "hole_capture": {"reaction": "Re_i(-1) + h⁺ → Re_i(0)", "centre": "attractive", "energy_released_eV": {"HSE06": 1.08, "DD-r²SCAN": 1.01, "HISS": 1.36, "r²SCAN": 0.76}, "barrier_rests_on_an_extended_curve_in": "HSE06, DD-r²SCAN, HISS and r²SCAN", "barrier_on_the_curves_eV": {"HSE06": "over 2.5", "DD-r²SCAN": "over 2.5", "HISS": "over 2.5", "r²SCAN": "over 2.5"}, "Marcus's_barrier_eV": {"HSE06": "over 2.5", "DD-r²SCAN": "over 2.5", "HISS": "over 2.5", "r²SCAN": "over 2.5"}, "emitted_light_eV": {"HSE06": 1.06, "DD-r²SCAN": 0.98, "HISS": 1.34, "r²SCAN": 0.74}, "its_width_at_0_K_eV": {"HSE06": 0.06, "DD-r²SCAN": 0.06, "HISS": 0.07, "r²SCAN": 0.06}, "absorbed_light_that_frees_the_carrier_eV": {"HSE06": 1.11, "DD-r²SCAN": 1.03, "HISS": 1.39}, "doubts_on_the_cross_section": "In HSE06 the capture releases over three times its relaxation energy, where one vibration gives far too little, and other routes usually take over. The coupling along the line is very weak, as it is where symmetry forbids it, so other vibrations, or a band just past the edge, may carry the capture. An attractive centre often captures much faster through its hydrogen-like states.", "direct_multiphonon_cross_section_at_300_K_cm²": {"HSE06": "under 1e-24", "DD-r²SCAN": "under 1e-24", "HISS": "under 1e-24", "r²SCAN": "under 1e-24"}, "in_HSE06": {"coupling_eV_per_u½Å": 0.0003, "coupling_taken_at": "Re_i(0)", "Sommerfeld_factor_at_300_K": 6.9}}, "agreement_between_methods": {"the_level_lies": {"in the gap's upper half": "HSE06, DD-r²SCAN, HISS and r²SCAN"}, "the_lower_barrier_on_the_curves_is": {"the electron's": "HSE06, DD-r²SCAN, HISS and r²SCAN"}, "the_electron's_capture_is": {"inverted": "HSE06, DD-r²SCAN and HISS", "not inverted": "r²SCAN"}, "the_hole's_capture_is": {"inverted": "HSE06, DD-r²SCAN, HISS and r²SCAN"}, "range_of_λ_among_the_hybrids_as_percent_of_its_mean": 9}, "atoms_in_HSE06": {"orbital_that_takes_the_carrier": "By Löwdin's projections at x = 0.5 and one k-point, which can make like atoms differ, it has 30% on Re1 (mostly d), 9% on Si2 (mostly p), 9% on Si3 (mostly p), 9% on Si1 (mostly p) and 9% on Si4 (mostly p), and 9% on the half of the atoms that is furthest from the defect.", "bonds_and_near_distances_that_change_most_Å_from_0_to_-1": ["Si9–Re1 2.727 → 2.703", "Si10–Re1 2.727 → 2.704", "Si14–Si2 2.325 → 2.310", "Si15–Si4 2.325 → 2.310", "Si12–Si3 2.325 → 2.310", "Si13–Si1 2.325 → 2.310"], "columns": "atom | place at x = 0, in Å from the defect's middle | move to x = 1, in Å | moments at x = 0 and 1, in μB", "nearest_atoms": ["Re1 | 0.00 0.00 0.00 | 0.00 0.00 0.00 | 0.37 0.68", "Si1 | 1.41 -1.41 1.42 | 0.01 -0.01 0.00 | 0.07 0.13", "Si2 | 1.41 1.41 -1.42 | 0.01 0.01 0.00 | 0.07 0.13", "Si3 | -1.41 -1.41 -1.42 | -0.01 -0.01 0.00 | 0.07 0.13", "Si4 | -1.41 1.41 1.42 | -0.01 0.01 0.00 | 0.07 0.13", "Si5 | -2.72 0.00 0.00 | 0.01 0.00 0.00 | 0.02 0.03", "Si6 | 2.72 0.00 0.00 | -0.01 0.00 0.00 | 0.02 0.03", "Si7 | 0.00 -2.72 0.00 | 0.00 0.01 0.00 | 0.02 0.03", "Si8 | 0.00 2.72 0.00 | 0.00 -0.01 0.00 | 0.02 0.03", "Si9 | 0.00 0.00 -2.73 | 0.00 0.00 0.02 | 0.01 0.03", "Si10 | 0.00 0.00 2.73 | 0.00 0.00 -0.02 | 0.01 0.03", "Si11 | -1.37 1.37 -4.06 | 0.01 -0.01 0.01 | 0.00 0.01", "Si12 | -2.75 -2.75 -2.76 | 0.00 0.00 0.01 | 0.01 0.02", "Si13 | 2.75 -2.75 2.76 | 0.00 0.00 -0.01 | 0.01 0.02", "Si14 | 2.75 2.75 -2.76 | 0.00 0.00 0.01 | 0.01 0.02", "Si15 | -2.75 2.75 2.76 | 0.00 0.00 -0.01 | 0.01 0.02"]}, "curves_in_HSE06": {"columns": "x | Q in u½Å | the cell's energy in eV above its own minimum, of Re_i(0) | of Re_i(-1). Brackets mark a point that the curve leaves out, as one charge's electrons are changing their state there or before it, and a dash one that wasn't obtained.", "points": ["-10.86 | -4.99 | 2.594 | 2.954", "-7.91 | -3.64 | 1.395 | 1.696", "-5.14 | -2.36 | 0.596 | 0.817", "-2.46 | -1.13 | 0.138 | 0.263", "0.00 | 0.00 | 0.000 | 0.022", "0.50 | 0.23 | 0.006 | 0.006", "1.00 | 0.46 | 0.023 | 0.000", "3.50 | 1.61 | 0.287 | 0.143", "6.12 | 2.81 | (0.826) | 0.606", "8.74 | 4.02 | – | 1.407", "11.44 | 5.26 | – | 2.609"]}, "host_crystal": {"primitive_cell_Å": ["0.0000 2.7221 -2.7221", "-2.7221 -2.7221 0.0000", "0.0000 2.7221 2.7221"], "supercell_matrix": [[-3, -6, -3], [-3, 0, 3], [-3, 0, -3]], "nearest_image_Å": 16.3, "means_over_directions_in_HSE06": {"optical_permittivity": 11.22, "static_permittivity": 11.2}, "masses_of_one_band_and_valley_in_HSE06": {"electron": {"density_of_states": 0.32, "harmonic_mean": 0.26}, "hole": {"density_of_states": 0.57, "harmonic_mean": 0.22}}}, "notes_on_the_results": {"notes_with_values_in_HSE06_unless_they_name_another_method": ["Re_i(-1) has parallel spins that are shared among several atoms, which a hybrid's single determinant may favour too much."]}, "run_times": ["HSE06 relaxation and search for lower electronic states in our DFT code, 3 runs (217 atoms): 37 to 52 s each on one H200.", "HSE06 in our DFT code: both charges' relaxations, the points of both curves, and the searches for lower electronic states (217 atoms): 421 s on one H200.", "HSE06 relaxation of the perfect supercell, and band edges in the primitive cell, in our DFT code (216 atoms): 14 s on one H100.", "HSE06 electron–phonon couplings with the band edges in our DFT code (217 atoms): 398 s on one H200.", "DD-r²SCAN in our DFT code: both charges' relaxations, the points of both curves, and the searches for lower electronic states (217 atoms): 667 s on one H200.", "DD-r²SCAN relaxation of the perfect supercell, and band edges in the primitive cell, in our DFT code (216 atoms): 18 s on one H100.", "HISS in our DFT code: both charges' relaxations, the points of both curves, and the searches for lower electronic states (217 atoms): 490 s on one H200.", "HISS relaxation of the perfect supercell, and band edges in the primitive cell, in our DFT code (216 atoms): 37 s on one H200.", "r²SCAN in our DFT code: both charges' relaxations, the points of both curves, and the searches for lower electronic states (217 atoms): 3,689 s on 32 vCPUs (AMD EPYC).", "r²SCAN relaxation of the perfect supercell, and band edges in the primitive cell, in our DFT code (216 atoms): 38 s on 32 vCPUs (AMD EPYC)."]}